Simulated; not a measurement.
{"formula": "EuNb8O14", "space_group": "Pbam", "property": "magnetic ground state among collinear orders", "method": {"name": "r²SCAN", "program": "dft", "known_error": "On compounds whose moments are Eu's in our tests, it told rightly whether a magnet has a net moment or is an antiferromagnet in 40 of 65, gave a net moment to 25 of the 51 antiferromagnets, and gave moments to all 6 that have no magnetic order. Its competing phases and elements may have used any of our builds. Put on one zero, their energies agreed within 0.13 meV per atom in nine of ten, but about one magnetic run in fifty ended in another state."}, "notes": ["The moments are spins alone, and a site's is that within a sphere whose radius is about 0.4 of its atom's shortest bond.", "The polarisation is averaged over about 0.1 eV.", "r²SCAN can make the volume of a compound of divalent Eu 5% too small.", "r²SCAN can choose the wrong magnetic order in a metal."], "caution": "Some of these results are doubtful; see the notes after them.", "structure": {"cell": {"a": 9.222, "b": 10.292, "c": 5.949}, "sites": [["Eu", "2a", 0, 0, 0], ["Nb", "4g", 0.1197, 0.3352, 0], ["Nb", "4h", 0.1161, 0.8369, 0.5], ["Nb", "8i", 0.1258, 0.5766, 0.2312], ["O", "2b", 0, 0, 0.5], ["O", "2d", 0, 0.5, 0.5], ["O", "4g", 0.2344, 0.1504, 0], ["O", "4h", 0.2335, 0.6805, 0.5], ["O", "8i", 0.0053, 0.7535, 0.2463], ["O", "8i", 0.2379, 0.9141, 0.2456]], "relaxed_in": "r²SCAN", "starting_structure": "a calculated one from the Materials Project"}, "values": {"magnetic_order": "ferromagnetic", "kind_of_order_is_decided_in_this_method": false, "net_moment_μB_per_formula_unit": 6.93, "magnetisation_T": 0.29, "site_moments_μB": {"Eu": 6.72}, "list_of_orders": [{"order": "spins opposed in none of the Eu–Eu pairs at 5.95 Å and all at 6.91 Å", "energy_meV_per_magnetic_atom": -0.3}, {"order": "spins opposed in none of the Eu–Eu pairs at 5.95 Å and half at 6.91 Å", "energy_meV_per_magnetic_atom": -0.2}, {"order": "parallel spins", "energy_meV_per_magnetic_atom": 0}, {"order": "spins opposed in all of the Eu–Eu pairs at 5.95 Å and all at 6.91 Å", "energy_meV_per_magnetic_atom": 0.5}]}, "ground_state": {"method": "r²SCAN", "program": "dft", "energy_above_hull_meV_per_atom": 0}, "notes_on_the_results": {"notes": ["By their coarse meshes of k-points, the list's energies can be several meV off.", "The magnetic order is undecided, since the lowest states are too close to rank with confidence. One of them has opposed spins and no net moment, and the values are for another. The pairs that O bridges at over 140° are Eu–O–Eu at 5.95 Å (180°).", "No state is clearly lower than this one, of those found from 16 collinear starts. The list's distances and energies, per Eu, are from rougher runs with fewer k-points, on the structure relaxed from parallel spins. With the full k-points, and relaxed only where that promised a gain, the best other state lies 0.2 meV per Eu lower. That is so slight that parallel spins are shown by convention. The list leaves out further states, from +1.3 up.", "It isn't a half-metal: the majority spin has a gap of 0.08 eV, but the bands that touch have opposite spins. r²SCAN puts europium's filled 4f states too high, which often closes a gap, and then makes its magnetic order and spin polarisation unreliable. In that functional the crystal's electrons nearly fill whole bands, so the real one may well be a semiconductor."]}}